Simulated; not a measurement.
{"formula": "In2Ga3", "space_group": "Fdd2", "property": "relaxed structure and formation energy", "method": {"name": "r²SCAN", "program": "dft", "known_error": "On alloys and other crystals with few anions or none in our tests, it missed measured formation enthalpies by 0.05 eV per atom and volumes by 1.5% on average. Its competing phases and elements may have used any of our builds. Put on one zero, their energies agreed within 0.13 meV per atom in nine of ten, but about one magnetic run in fifty ended in another state."}, "notes": ["A learned potential took the relaxation's first steps, and DFT finished it. No distortion of lower symmetry was looked for, except any that an order of spins or orbitals brings, so the crystal may be unstable against one.", "The hull is built from a list of measured and predicted phases of these elements, in the same method. Most of those were relaxed by a learned potential and then loosely by DFT, which in a few left the potential's cell as it was.", "The states at the Fermi level are averaged over about 0.1 eV.", "A label such as Ga1 counts that element's sites, in the structure's order.", "The formation energy is relative to tetragonal In and α-Ga."], "caution": "Some of these results are doubtful; see the notes after them.", "values": {"formation_energy_eV_per_atom": 0.074, "energy_above_hull_meV_per_atom": 74, "cohesive_energy_eV_per_atom": 2.59, "band_gap_eV": 0.0, "states_at_fermi_level_per_eV_per_atom": 0.38, "unenhanced_sommerfeld_coefficient_mJ_per_K2_per_mol_of_atoms": 0.89, "density_g_per_cm3": 6.69, "volume_Å3_per_atom": 21.78, "magnetic_order": "none", "dimensions_of_bonding": 3, "is_polar": true, "nearest_neighbours_Å": {"Ga–Ga": 2.69, "In–Ga": 2.83}, "neighbours": {"In": "7 Ga at 2.83 to 3.36 Å and 1 In at 3.42 Å", "Ga1": "4 Ga (2 at 2.69 and 2 at 2.98 Å) and 6 In (2 at 2.92, 2 at 3.01 and 2 at 3.36 Å)", "Ga2": "4 Ga (1 at 2.69, 2 at 2.71 and 1 at 2.98 Å) and 4 In at 2.83 to 3.14 Å"}, "lowest_mixture_of_other_formulas": [{"formula": "Ga", "share_of_atoms": 0.6}, {"formula": "In", "share_of_atoms": 0.4}], "energy_above_that_mixture_meV_per_atom": 74}, "structure": {"cell": {"a": 8.703, "b": 15.733, "c": 6.363}, "sites": [["In", "16b", 0.0719, 0.2038, 0], ["Ga", "8a", 0, 0, 0.1224], ["Ga", "16b", 0.0154, 0.1148, 0.4342]], "relaxed_in": "r²SCAN", "before_relaxation": {"source": "a calculated one from the Alexandria database", "space_group": "Fdd2", "cell": {"a": 10.148, "b": 14.199, "c": 6.235}, "sites": [["In", "16b", 0.0734, 0.1985, 0], ["Ga", "8a", 0, 0, 0.1402], ["Ga", "16b", 0.0562, 0.1136, 0.4932]]}}, "notes_on_the_results": {"notes": ["The crystal's relaxation moved far from the starting structure.", "Without a learned potential's first steps, DFT ends in a similar structure, which isn't clearly lower.", "Another structure of this formula, one from Alexandria in space group R-3m, lies 4 meV per atom above the crystal, which counts as a tie, and has nearly the same volume.", "No moments survive from a start with parallel spins."]}, "run_times": {"relaxation_and_ground_state": ["The learned potential PET-MAD, first guess at the structure, which DFT may not use (10 atoms): 12 s on 4 vCPUs (Intel Xeon).", "r²SCAN single point, 7 runs (10 atoms): from 18 s (48 k-points, spin-polarised) to 57 s (189 k-points, spin-polarised, light settings) on 4 vCPUs, summing to 3.6 min.", "r²SCAN single point (10 atoms, 504 k-points): 18 s on 16 vCPUs (Intel Xeon).", "r²SCAN relaxation, 5 runs (10 atoms): from 22 s (192 k-points, 10 steps) to 51 s (504 k-points, 8 steps) on 16 vCPUs (Intel Xeon), summing to 2.9 min.", "r²SCAN relaxation (10 atoms, 63 k-points, 5 steps): 14 s on 4 vCPUs (AMD EPYC).", "r²SCAN single point with band energies (10 atoms, 240 k-points, bands at 183 k-points): 19 s on 16 vCPUs (Intel Xeon).", "Together these used 73 vCPU-minutes."]}}